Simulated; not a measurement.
{"formula": "Cs2NaTlAs2", "space_group": "Ibam", "property": "relaxed structure and formation energy", "method": {"name": "r²SCAN+rVV10", "program": "dft"}, "notes": ["A learned potential took the relaxation's first steps, and DFT finished it. No distortion of lower symmetry was looked for, except any that an order of spins or orbitals brings, so the crystal may be unstable against one.", "The values with spin–orbit coupling rest on a further run, with no atom moved. All the others leave it out.", "The hull is built from a list of measured and predicted phases of these elements, in the same method. Most of those were relaxed by a learned potential and then loosely by DFT, which in a few left the potential's cell as it was.", "Without spin–orbit coupling, which lowers free atoms of Tl, Pb, Bi and Po, the cohesive energy is too high.", "The formation energy is relative to bcc Cs, bcc Na, hcp Tl and grey As.", "Our list of phases has no other structure of this formula, so none was compared.", "Without spin–orbit coupling, a narrow gap in r²SCAN+rVV10 of a compound of Sb, Te, Hg or Tl can be too wide as well as too narrow."], "structure": {"cell": {"a": 6.972, "b": 16.516, "c": 6.986}, "sites": [["Cs", "8j", 0.2372, 0.1743, 0], ["Na", "4a", 0, 0, 0.25], ["Tl", "4b", 0.5, 0, 0.25], ["As", "8j", 0.2233, 0.4066, 0]], "relaxed_in": "r²SCAN+rVV10", "before_relaxation": {"source": "a calculated one from the Open Quantum Materials Database", "space_group": "Ibam", "cell": {"a": 7.072, "b": 16.921, "c": 7.107}, "sites": [["Cs", "8j", 0.2403, 0.172, 0], ["Na", "4a", 0, 0, 0.25], ["Tl", "4b", 0.5, 0, 0.25], ["As", "8j", 0.2226, 0.4069, 0]]}}, "values": {"formation_energy_eV_per_atom": -0.547, "energy_above_hull_meV_per_atom": 0, "cohesive_energy_eV_per_atom": 2.41, "band_gap_eV": 0.85, "gap_is_direct": false, "least_direct_gap_eV": 0.97, "density_g_per_cm3": 5.31, "volume_Å3_per_atom": 33.52, "magnetic_order": "none", "formation_energy_with_spin_orbit_eV_per_atom": -0.55, "band_gap_with_spin_orbit_eV": 0.81, "least_direct_gap_with_spin_orbit_eV": 0.93, "dimensions_of_bonding": 3, "is_polar": false, "nearest_neighbours_Å": {"Tl–As": 2.8, "Na–As": 3.03, "Cs–As": 3.64}, "neighbours": {"Cs": "5 As at 3.64 to 3.84 Å, 2 Na at 3.75 Å and 2 Tl at 3.83 Å [1 more As at 4.43 Å]", "Na": "4 As at 3.03 Å, 2 Tl at 3.49 Å and 2 Na at 3.49 Å [NaAs₄ tetrahedron, angles 101 to 119°]", "Tl": "4 As at 2.80 Å, 2 Na at 3.49 Å and 2 Tl at 3.49 Å [TlAs₄ tetrahedron, angles 103 to 113°]", "As": "2 Tl at 2.80 Å, 2 Na at 3.03 Å and 5 Cs at 3.64 to 3.84 Å"}, "lowest_mixture_of_other_formulas": [{"formula": "Cs5As4", "space_group": "C2/m", "share_of_atoms": 0.429, "formation_energy_eV_per_atom": -0.624, "structure_is_by_analogy": true}, {"formula": "CsTl2As", "space_group": "P2_1/m", "share_of_atoms": 0.318, "formation_energy_eV_per_atom": -0.328, "structure_is_by_analogy": true}, {"formula": "Na3As", "space_group": "P6_3/mmc", "share_of_atoms": 0.222, "formation_energy_eV_per_atom": -0.544, "structure_is_from": "the Materials Project"}, {"formula": "Cs2TlAs", "space_group": "P2_1/m", "share_of_atoms": 0.032, "formation_energy_eV_per_atom": -0.475, "structure_is_by_analogy": true}], "energy_above_that_mixture_meV_per_atom": -40}, "notes_on_the_results": {"notes": ["Through its 4 As, Na shares edges with 2 Na and 2 Tl, and corners with 4 Tl. Through its 4 As, Tl shares edges with 2 Na and 2 Tl, and corners with 4 Na. That count leaves out Cs.", "The relaxed crystal is itself among the listed phases, one from our own calculations.", "No moments survive from a start with parallel spins.", "The band gap is indirect, from the zone-boundary point k = (0, 1, 0) to Γ. The least direct gap lies at Γ. Here k is in the reciprocal axes of the conventional cell."], "on_the_method": {"known_error": "On compounds with a large volume per atom in our tests, it missed measured formation enthalpies by 0.06 eV per atom and volumes by 1.7% on average. Its competing phases and elements may have used any of our builds. Put on one zero, their energies agreed within 0.13 meV per atom in nine of ten, but about one magnetic run in fifty ended in another state."}}, "run_times": {"relaxation_and_ground_state": ["The learned potential PET-MAD, first guess at the structure, which DFT may not use (12 atoms): 10 s on 4 vCPUs (AMD EPYC).", "r²SCAN+rVV10 single point, 3 runs (12 atoms): from 13 s (32 k-points) to 32 s (32 k-points, spin-polarised) on 4 vCPUs (Intel Xeon), summing to 71 s.", "r²SCAN+rVV10 relaxation (12 atoms, 48 k-points, 5 steps): 8 s on 16 vCPUs (Intel Xeon).", "r²SCAN+rVV10 single point with band energies, 2 runs (12 atoms, 64 k-points): 6 s (bands at 23 k-points) and 15 s (bands at 59 k-points) on 16 vCPUs (Intel Xeon).", "r²SCAN+rVV10 single point with band energies (12 atoms, 64 k-points, bands at 15 k-points): 21 s on 4 vCPUs (Intel Xeon).", "r²SCAN+rVV10+SOC single point with band energies (12 atoms, 32 k-points, bands at 11 k-points): 15 s on 16 vCPUs (Intel Xeon).", "Together these used 19 vCPU-minutes."]}}